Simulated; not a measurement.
{"formula": "TiAtCl2", "space_group": "Amm2", "property": "magnetic ground state among collinear orders", "method": {"name": "r²SCAN+U+rVV10 (U = 1.4 eV on Ti)", "program": "dft", "known_error": "On oxides and halides with a U in our tests, it told rightly whether a magnet has a net moment or is an antiferromagnet in 158 of 184, missed measured ordered moments by 0.3 μB on average, and gave an order to 10 of 11 that really have none."}, "notes": ["The moments are spins alone, and a site's is that within a sphere whose radius is about 0.4 of its atom's shortest bond.", "The values with spin–orbit coupling rest on a further run, with no atom moved and the spins started along c. All the others leave it out.", "Nearly all the compounds of At from which the hull is built are copies of like elements' compounds, so a missing competing phase is likelier than usual.", "Spin–orbit coupling, left out unless a result names it, is strong in At. In our r²SCAN tests it raised four astatides' formation energies by 0.2 eV per At atom, lowered KAtF₄'s by as much, and narrowed the astatides' gaps by up to 0.9 eV.", "In our tests on five chlorides and bromides, the gap in r²SCAN with a U was up to 1.5 eV too narrow.", "With spin–orbit coupling a gap in r²SCAN+U+rVV10 is usually too narrow, so it needn't be nearer the real one than the gap without.", "A U can give moments to a compound with one d electron that really has none, as it does the metal SrVO₃, and VO₂, whose ions really pair."], "caution": "Some of these results are doubtful; see the notes after them.", "values": {"magnetic_order": "antiferromagnetic", "kind_of_order_is_decided_in_this_method": true, "net_moment_μB_per_formula_unit": 0.0, "site_moments_μB": {"Ti": [0.77, -0.77]}, "with_spin_orbit": {"sizes_of_spin_moments_μB": {"Ti": 0.78}}, "without_it_on_the_same_k_points": {"sizes_of_spin_moments_μB": {"Ti": 0.77}}, "list_of_orders": [{"order": "the ground state's order (spins opposed in all of the Ti–Ti pairs at 2.98 Å, all at 3.15 Å, none at 6.55 Å and all at 7.11 Å)", "energy_meV_per_magnetic_atom": -109}, {"order": "spins opposed in all of the Ti–Ti pairs at 2.98 Å, all at 3.15 Å, all at 6.55 Å and half at 7.11 Å", "energy_meV_per_magnetic_atom": -108}, {"order": "spins opposed in all of the Ti–Ti pairs at 2.98 Å, all at 3.15 Å, none at 6.55 Å and none at 7.11 Å", "energy_meV_per_magnetic_atom": -108}, {"order": "spins opposed in none of the Ti–Ti pairs at 2.98 Å, all at 3.15 Å, all at 6.55 Å and half at 7.11 Å", "energy_meV_per_magnetic_atom": -42}, {"order": "parallel spins", "energy_meV_per_magnetic_atom": 0}]}, "structure": {"cell": {"a": 6.134, "b": 12.613, "c": 6.55}, "sites": [["Ti", "4c", 0.257, 0, 0], ["At", "4d", 0, 0.163, 0.1942], ["Cl", "2a", 0, 0, 0.7162], ["Cl", "2b", 0.5, 0, 0.2917], ["Cl", "4e", 0.5, 0.1309, 0.8422]], "relaxed_in": "r²SCAN+U+rVV10 (U = 1.4 eV on Ti)", "starting_structure": "a guess, made by putting other elements into another crystal's structure, with its cell estimated from like compounds, by learned potentials and a fit to DFT's volumes"}, "ground_state": {"method": "r²SCAN+U+rVV10", "program": "dft", "energy_above_hull_meV_per_atom": 0}, "notes_on_the_results": {"notes": ["By their coarse meshes of k-points, the list's energies can be several meV off.", "Spins are opposed in all of the Ti–Ti pairs at 2.98 Å and in all at 3.15 Å. The spins form alternating (110) layers, 2.8 Å apart.", "This is the lowest state found from 28 collinear starts. The list's distances and energies, per Ti, are from rougher runs with fewer k-points, on one structure close to the final one. With the two compared states relaxed and with the full k-points, this state lies 62 meV per Ti below parallel spins. The list leaves out further states, from −41 up.", "Parallel spins gain 188 meV per Ti over the state without moments, to which they first led, when they are relaxed from the opposed order's symmetrised structure, with the net moment held at 2 μB in the primitive cell. That shifts atoms by up to 0.22 Å, and the gain includes any tilts or other moves that come with it. The comparison of the orders is with that state.", "The electrons with a U may settle in several states, and this is the lowest that a search found in this cell."]}}